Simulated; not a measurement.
{"material": "amorphous SiO₂/largely crystalline HfO₂ with an oxide layer of 50% Ra and 50% Zr, at 10.9×10¹⁴ cations/cm²", "family": "thinner and thicker dipole layers between amorphous silica and largely crystalline hafnia", "design": {"dopant": "Ra", "codopant": "Zr", "share": 50, "cations": 12}, "added_cations_1e14_per_cm2": {"Ra": 5.44, "Zr": 5.44}, "method": "Learned potentials made this structure. NEP89 quenched the two films, and PET-MAD relaxed them, and then, with every mass set to 25 u, melted the middle of the stack at 5000 K, held it at 3200 K for 4.5 ps, cooled it to 1400 K in 9 ps and then to 100 K, and relaxed it. r²SCAN at 500 eV (PAW, Γ point, dipole correction) then relaxed it for up to 12 steps, towards 0.12 eV/Å. Atoms tagged 0 stayed where the potentials put them, and those tagged 2 moved as one body. The undoped stacks' and crystalline oxides' values were calculated beforehand in the DFT code, with the same PAW files. A threshold shift is the vacuum step of a blank, which is the same stack with a layer of HfO₂, less this stack's. The blank's layer has as many cations as this one. What HSE06 adds to the blank is taken from a blank with eight. No cell was tested for whether bonds still join the silica to the hafnia.", "check_against_measurements": "At this dose the method failed its check. With La, Al and Y, mean shifts from the blank were 0.37 V off, where predicting no shift gives 0.29, though the three came out in the measured order. From the stack with no layer, which wasn't the check's zero, they were 0.20 V off. The measured values were interpolated or scaled from other doses, and the other elements and quantities are unchecked at this one. No measured shift was compared for Ra. No measured shift was compared for Zr.", "limits": "There is no silicon channel, gate metal or fixed charge, and the layer was put at the interface by hand. The potentials have no explicit long-range electrostatics. PET-MAD's energies favour large dipoles more than r²SCAN's do, so it probably exaggerates differences between layers. The slab's free faces can set its gap. The melt's height is fixed by an assumed volume for each oxide, which the added thickness mostly repeats.", "note": "This is one small glass. Its step scatters from glass to glass by 0.6 to 1.2 V, depending on the layer, so only the mean of many is a prediction. A state's shares are as the DFT code divides it among the atoms, and another division would give other shares.", "zero_of_the_shifts": "The blank only adds HfO₂ to HfO₂, which should shift nothing, yet its vacuum step lies 0.41 ± 0.05 V from that of the stack with no layer, for an unknown cause. So the zero of these shifts is unsure by about that much, and those from the blank were mostly more negative than the measured ones.", "threshold_shift_of_all_cells_V": {"mean": -0.946, "standard_error": 0.072, "cells": 127, "mean_from_the_stack_with_no_layer": -0.534}, "r2SCAN": {"vacuum_step_hafnia_less_silica_eV": -1.231, "slab_gap_eV": 3.775, "highest_filled_state_shares": {"Si": 0.0, "O": 0.94, "Hf": 0.0, "Zr": 0.04, "Ra": 0.01}, "lowest_empty_state_shares": {"Si": 0.0, "O": 0.39, "Hf": 0.6, "Zr": 0.0, "Ra": 0.01}, "threshold_shift_V": -0.845, "largest_force_left_eV_per_angstrom": 0.102, "dopants": {"Ra": {"effective_coordination_number": 6.1, "oxygen_bond_angstrom": 2.818, "share_of_its_oxygens_on_Si": 0.39, "share_of_its_oxygens_on_Hf": 0.58}, "Zr": {"effective_coordination_number": 4.87, "oxygen_bond_angstrom": 2.055, "share_of_its_oxygens_on_Si": 0.54, "share_of_its_oxygens_on_Hf": 0.35}}, "Si_O_Si_bridges": 38, "oxygens_on_one_Si": 20, "O_O_bonds": 0}, "structure_from_the_learned_potentials": {"cell_angstrom": [10.5, 10.5, 31.0], "elements": "Si Si Si O O Si O Si O O O O O Si O Si O Si O O O Si O O Si O O O O O Si Si Si O Si Si O Si O O O O Si O Si O O O O O Si Si O O O Si Si O O O Si O O Si O O O O O O O O Hf O O O Hf O O O O O O O O O O O Hf Hf O O O O Hf O Hf Hf Hf Hf Hf O O O O Hf O Hf O Hf Hf O O O O Hf O O Hf O Hf Hf Hf O O Hf Hf O Hf Hf O O O O Hf O O O O O O O O O Zr O O Zr O O Ra O O O Ra O O Zr O Ra Zr O O Zr Ra Zr O Ra O Ra O O O O", "tags": "100000100111101010100010000011111100110000011010001111111110111101101000122212212212222111111221112121211212122211211122211221112212212111221221111111111111111111111111111111", "positions_angstrom": [[7.822, 2.72, 14.064], [4.351, 6.326, 8.72], [2.448, 8.462, 7.871], [2.838, 4.144, 6.031], [7.627, 9.33, 5.173], [5.653, 1.527, 7.62], [5.037, 0.892, 9.041], [7.677, 0.293, 5.867], [6.146, 0.677, 6.301], [1.898, 4.562, 12.589], [9.014, 2.619, 12.976], [4.156, 6.516, 10.334], [4.007, 7.479, 12.737], [7.079, 5.138, 5.973], [5.998, 0.397, 11.611], [1.261, 4.443, 6.28], [1.404, 2.273, 11.885], [0.442, 7.311, 6.221], [4.098, 9.159, 10.566], [1.574, 8.473, 6.487], [0.241, 3.421, 5.479], [9.214, 2.897, 5.796], [9.858, 3.726, 16.634], [8.537, 1.519, 5.136], [8.112, 7.9, 5.803], [5.745, 7.101, 8.561], [7.882, 7.853, 7.424], [10.353, 6.924, 7.672], [9.791, 4.043, 10.07], [0.298, 10.421, 11.163], [0.1, 7.582, 9.154], [9.368, 10.089, 10.486], [8.397, 4.86, 10.608], [0.501, 6.236, 9.988], [7.291, 6.694, 8.413], [4.309, 4.074, 6.709], [6.207, 8.16, 11.531], [6.794, 9.58, 12.238], [3.362, 9.729, 8.219], [4.557, 2.524, 7.021], [8.149, 4.062, 5.411], [8.451, 0.153, 7.285], [8.473, 1.536, 8.153], [9.503, 8.653, 9.685], [3.829, 10.398, 9.589], [7.405, 5.312, 7.565], [1.449, 8.459, 9.132], [3.285, 7.091, 7.785], [7.002, 2.208, 8.223], [9.685, 7.836, 5.369], [4.595, 7.807, 11.298], [0.537, 4.013, 15.504], [8.051, 6.232, 9.774], [2.027, 4.031, 10.067], [0.73, 2.534, 14.852], [5.269, 2.55, 18.495], [1.677, 0.64, 11.617], [8.938, 0.924, 9.608], [2.278, 10.466, 12.925], [4.376, 4.826, 8.144], [2.486, 3.513, 11.523], [7.154, 3.817, 10.707], [5.494, 1.178, 22.11], [0.69, 4.697, 9.445], [0.984, 4.418, 7.9], [2.697, 0.772, 10.329], [6.406, 2.417, 13.302], [9.368, 2.627, 7.393], [8.92, 5.316, 12.069], [7.318, 6.586, 5.238], [1.026, 5.926, 5.643], [5.529, 4.662, 5.783], [1.102, 2.863, 21.688], [3.831, 6.459, 24.041], [6.318, 1.213, 25.8], [3.831, 9.958, 24.043], [6.197, 3.122, 21.672], [6.36, 6.459, 23.843], [1.113, 6.455, 23.864], [2.325, 1.729, 20.508], [6.317, 4.71, 25.798], [3.518, 1.205, 25.861], [7.947, 10.16, 20.448], [8.758, 8.207, 25.864], [1.072, 4.706, 25.82], [6.318, 8.215, 25.793], [9.087, 2.952, 24.049], [10.375, 3.067, 20.063], [6.492, 9.851, 21.833], [2.878, 1.242, 18.686], [7.838, 6.914, 20.09], [10.342, 4.563, 22.245], [4.618, 4.264, 14.997], [6.36, 9.966, 23.839], [2.369, 6.456, 25.444], [5.665, 8.263, 17.905], [1.091, 6.246, 21.788], [8.983, 4.528, 20.506], [10.205, 1.204, 24.344], [9.337, 1.193, 20.163], [7.61, 9.957, 25.428], [7.769, 8.268, 22.125], [1.114, 9.957, 23.863], [7.867, 2.549, 20.722], [5.031, 4.803, 22.173], [2.369, 2.954, 25.444], [4.082, 10.096, 16.184], [10.202, 4.704, 24.346], [5.173, 8.367, 22.094], [7.61, 6.457, 25.431], [2.369, 9.956, 25.444], [9.087, 9.955, 24.047], [0.087, 8.085, 22.111], [2.274, 4.508, 21.419], [6.362, 2.955, 23.841], [0.473, 9.632, 17.902], [3.021, 5.528, 18.524], [10.248, 6.241, 20.307], [7.61, 2.953, 25.43], [3.518, 8.206, 25.86], [4.949, 4.708, 24.324], [3.774, 5.34, 20.293], [6.535, 6.613, 21.722], [1.115, 2.95, 23.862], [3.833, 2.957, 24.045], [9.249, 8.383, 20.551], [10.056, 1.499, 16.329], [2.629, 9.745, 18.776], [4.948, 8.21, 24.322], [4.95, 1.208, 24.324], [0.097, 10.027, 20.009], [1.074, 8.208, 25.821], [8.756, 4.703, 25.862], [8.278, 4.714, 18.685], [10.203, 8.206, 24.346], [7.513, 4.812, 21.82], [10.074, 10.059, 16.102], [10.313, 1.325, 22.119], [1.074, 1.208, 25.821], [8.76, 1.203, 25.862], [9.241, 1.106, 18.15], [9.088, 6.456, 24.052], [3.516, 4.708, 25.859], [5.424, 6.43, 20.05], [10.354, 4.06, 12.716], [7.652, 4.18, 14.746], [6.558, 2.554, 17.533], [7.631, 4.189, 16.809], [4.039, 3.037, 11.61], [8.224, 1.768, 15.332], [3.586, 1.809, 14.626], [10.436, 5.057, 14.421], [1.314, 1.156, 17.413], [5.753, 5.064, 17.552], [0.361, 6.114, 17.82], [2.698, 6.994, 20.928], [8.314, 9.801, 11.664], [5.927, 2.352, 11.39], [6.712, 9.415, 13.821], [6.167, 6.397, 14.047], [6.765, 6.658, 18.349], [4.909, 1.022, 18.972], [3.899, 6.982, 15.986], [3.882, 5.006, 16.599], [6.973, 10.17, 16.462], [3.708, 8.585, 17.267], [9.516, 8.343, 18.473], [1.928, 8.053, 14.01], [1.601, 8.275, 16.939], [2.411, 9.607, 21.516], [3.857, 2.858, 17.65], [1.875, 4.593, 16.131], [7.792, 6.267, 16.626], [5.186, 3.482, 19.875]]}, "structure_after_r2SCAN": {"cell_angstrom": [10.5, 10.5, 31.0], "elements": "Si Si Si O O Si O Si O O O O O Si O Si O Si O O O Si O O Si O O O O O Si Si Si O Si Si O Si O O O O Si O Si O O O O O Si Si O O O Si Si O O O Si O O Si O O O O O O O O Hf O O O Hf O O O O O O O O O O O Hf Hf O O O O Hf O Hf Hf Hf Hf Hf O O O O Hf O Hf O Hf Hf O O O O Hf O O Hf O Hf Hf Hf O O Hf Hf O Hf Hf O O O O Hf O O O O O O O O O Zr O O Zr O O Ra O O O Ra O O Zr O Ra Zr O O Zr Ra Zr O Ra O Ra O O O O", "tags": "100000100111101010100010000011111100110000011010001111111110111101101000122212212212222111111221112121211212122211211122211221112212212111221221111111111111111111111111111111", "positions_angstrom": [[7.712, 3.085, 14.395], [4.351, 6.326, 8.72], [2.448, 8.462, 7.871], [2.838, 4.144, 6.031], [7.627, 9.33, 5.173], [5.653, 1.527, 7.62], [5.025, 0.861, 8.989], [7.677, 0.293, 5.867], [6.146, 0.677, 6.301], [1.853, 4.639, 12.655], [8.863, 2.944, 13.262], [4.144, 6.568, 10.322], [3.932, 7.548, 12.724], [7.079, 5.138, 5.973], [6.062, 0.571, 11.687], [1.261, 4.443, 6.28], [1.383, 2.311, 11.99], [0.442, 7.311, 6.221], [4.05, 9.229, 10.579], [1.574, 8.473, 6.487], [0.241, 3.421, 5.479], [9.214, 2.897, 5.796], [9.786, 4.39, 16.85], [8.537, 1.519, 5.136], [8.112, 7.9, 5.803], [5.745, 7.101, 8.561], [7.882, 7.853, 7.424], [10.353, 6.924, 7.672], [9.673, 4.061, 9.903], [0.326, 10.463, 11.194], [0.107, 7.576, 9.158], [9.423, 10.122, 10.475], [8.423, 4.897, 10.636], [0.478, 6.225, 9.976], [7.291, 6.694, 8.413], [4.309, 4.074, 6.709], [6.151, 8.27, 11.505], [6.8, 9.659, 12.187], [3.362, 9.729, 8.219], [4.557, 2.524, 7.021], [8.149, 4.062, 5.411], [8.451, 0.153, 7.285], [8.473, 1.536, 8.153], [9.542, 8.682, 9.676], [3.794, 10.446, 9.586], [7.405, 5.312, 7.565], [1.466, 8.434, 9.138], [3.285, 7.091, 7.785], [7.002, 2.208, 8.223], [9.685, 7.836, 5.369], [4.542, 7.873, 11.301], [0.461, 4.658, 15.723], [8.018, 6.258, 9.791], [1.946, 4.027, 10.124], [0.579, 3.176, 15.026], [5.323, 3.171, 18.83], [1.698, 0.699, 11.673], [9.009, 0.944, 9.577], [2.317, 10.57, 12.982], [4.376, 4.826, 8.144], [2.412, 3.561, 11.598], [7.142, 3.905, 10.879], [5.557, 1.91, 22.446], [0.629, 4.679, 9.442], [0.984, 4.418, 7.9], [2.68, 0.844, 10.335], [6.295, 2.652, 13.656], [9.368, 2.627, 7.393], [9.06, 5.405, 12.032], [7.318, 6.586, 5.238], [1.026, 5.926, 5.643], [5.529, 4.662, 5.783], [1.169, 3.594, 21.972], [3.906, 7.195, 24.345], [6.393, 1.949, 26.104], [3.906, 10.694, 24.347], [6.25, 3.848, 21.971], [6.436, 7.195, 24.147], [1.189, 7.191, 24.168], [2.334, 2.456, 20.743], [6.392, 5.446, 26.101], [3.594, 1.941, 26.165], [8.051, 10.903, 20.83], [8.833, 8.943, 26.167], [1.148, 5.442, 26.124], [6.393, 8.952, 26.097], [9.163, 3.688, 24.353], [10.444, 3.801, 20.366], [6.55, 10.572, 22.137], [2.892, 1.929, 18.924], [7.752, 7.798, 20.345], [10.377, 5.278, 22.553], [4.476, 4.72, 15.304], [6.435, 10.702, 24.143], [2.445, 7.192, 25.748], [5.668, 8.908, 18.101], [1.092, 6.976, 22.082], [9.012, 5.204, 20.8], [10.28, 1.94, 24.648], [9.43, 1.887, 20.49], [7.686, 10.693, 25.732], [7.809, 8.988, 22.461], [1.19, 10.693, 24.167], [7.948, 3.274, 21.077], [5.084, 5.524, 22.488], [2.445, 3.691, 25.747], [4.153, 10.6, 16.241], [10.278, 5.44, 24.65], [5.212, 9.096, 22.397], [7.686, 7.193, 25.734], [2.445, 10.692, 25.748], [9.162, 10.691, 24.351], [0.138, 8.809, 22.431], [2.346, 5.232, 21.856], [6.438, 3.691, 24.145], [0.547, 10.257, 18.163], [2.969, 5.98, 18.856], [10.201, 6.966, 20.643], [7.686, 3.689, 25.734], [3.593, 8.942, 26.164], [5.024, 5.445, 24.628], [3.764, 6.002, 20.606], [6.542, 7.36, 21.987], [1.19, 3.686, 24.165], [3.908, 3.694, 24.349], [9.301, 9.101, 20.841], [9.988, 2.128, 16.666], [2.676, 10.433, 18.968], [5.023, 8.946, 24.626], [5.026, 1.944, 24.628], [0.168, 10.717, 20.3], [1.149, 8.944, 26.125], [8.832, 5.439, 26.165], [8.27, 5.49, 18.999], [10.279, 8.942, 24.65], [7.545, 5.577, 22.083], [10.034, 10.692, 16.44], [10.402, 2.059, 22.441], [1.15, 1.944, 26.125], [8.836, 1.939, 26.166], [9.354, 1.852, 18.513], [9.163, 7.192, 24.355], [3.592, 5.444, 26.163], [5.4, 7.102, 20.332], [10.355, 4.269, 13.05], [7.54, 4.567, 15.032], [6.672, 3.268, 17.97], [7.594, 4.884, 17.105], [3.981, 3.132, 11.751], [8.163, 2.159, 15.653], [3.378, 2.288, 14.86], [10.434, 5.626, 14.528], [1.382, 1.832, 17.561], [5.728, 5.719, 17.81], [0.358, 6.709, 18.132], [2.667, 7.674, 21.141], [8.31, 9.835, 11.592], [5.922, 2.528, 11.726], [6.798, 9.449, 13.763], [6.041, 6.743, 14.208], [6.719, 7.327, 18.628], [4.907, 1.669, 19.322], [3.869, 7.51, 16.241], [3.842, 5.552, 16.898], [7.2, 10.222, 16.231], [3.723, 9.219, 17.437], [9.62, 8.996, 18.785], [1.956, 8.227, 14.223], [1.615, 8.887, 17.183], [2.49, 10.332, 21.795], [3.942, 3.468, 17.927], [1.802, 5.212, 16.358], [7.724, 6.949, 16.852], [5.214, 4.134, 20.2]]}, "run_times": ["melt and quench of 2 cells with the learned potential PET-MAD, 64 runs (174 atoms): 2,303 to 6,166 s each on 4 vCPUs (AMD EPYC, Intel Xeon).", "r²SCAN relaxation, 127 runs (174 atoms): 258 to 2,136 s each on 16 vCPUs (AMD EPYC, Intel Xeon).", "HSE06 single point, 4 runs (174 atoms): 678 to 1,135 s each on 16 vCPUs (AMD EPYC)."]}